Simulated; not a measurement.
{"step": "COOH* → CO* + OH*", "face": "NiAl(100)", "about": "Part of a network of reactions for the thermal atomic layer deposition of NiAl on itself. The slab was cut from the crystal at rev-vdW-DF2's lattice (a = 2.881 Å), and is 8.6 Å thick, with its lowest 57% of atoms held and Al outermost. In rev-vdW-DF2 its surface energy is 26% above that of the lowest face that was tried, (110), at chemical potentials midway between those of the film's equilibria with its two neighbouring solids. In rev-vdW-DF2's tests of this slab with Cl, CO and an adatom, a finer k-mesh than the energies' moved an energy of adsorption by up to 0.02 eV (1.4%), a wider cell (where the site was the same) by 0.007 eV (0.4%), and more held layers by 0.03 eV (1.9%), where the percentages are of those energies' mean size.", "method": "Plane-wave PAW DFT in our DFT code. rev-vdW-DF2 made the structures and vibrations, from starts that learned potentials proposed, and r²SCAN+rVV10, optB88-vdW and RPBE are single points on those structures. optB88-vdW is close kin to rev-vdW-DF2, so their agreement shows little, and RPBE has no dispersion, so it binds large fragments too weakly. A star marks what is adsorbed. Each fragment is alone in its cell on a clean face, where a film that grows is crowded and rough. Energies are electronic, with no zero-point energy unless they say so. The slab is Al48Ni36, with its lowest 48 atoms held, in a cell of 1.00 nm² by 25 Å, with a dipole correction. Its k-mesh is 2×2 shifted for structures and 3×3 shifted for energies, which are extrapolated from a Gaussian smearing of 0.2 eV. Each energy had a search for lower electronic states. rev-vdW-DF2's also tested for a magnet, and the other methods have spin only where it found one. Wavenumbers are with the slab held still, so by the reduced mass the stretch of a bond to one of its atoms is too low, by up to about half where that atom is much the lighter. Reactants and products are each at their lowest found, and apart, from runs that aren't among those timed here. Atoms count as bonded within 1.22 times the sum of their covalent radii plus 0.1 Å, and hollows of different stacking aren't told apart.", "search": "The learned potential PET-MAD began 18 scans and 40 guesses with the bonds half made, and refined the lowest, which it also tried at 24 other places. Another learned potential climbed from 32 copies of the lowest tops. DFT tried 2 of the lowest paths, and a lower one may exist. Moves between sites and conformers are taken to be faster than the step. One calculator jumped between all these structures, which is the likely cause of any warning on its trajectory's energy.", "known_errors": ["Against 15 barriers of small molecules on Ru, Rh, Ir and NiAl, derived from measurements (three are those of functionals that match molecular beams, one of them RPBE), the mean absolute error was 0.41 eV (46% of the mean size) in rev-vdW-DF2, 0.50 (55%) in r²SCAN+rVV10, 0.35 (39%) in optB88-vdW and 0.16 (18%) in RPBE. On average rev-vdW-DF2 put the 7 from the gas 0.56 eV (77%) too low, the 5 splittings on the surface 0.29 eV (31%) too low and the 3 recombinations 0.28 eV (22%) too high. In rev-vdW-DF2, 29 differences between them of over 0.2 eV (0.87 on average) were 58% off, and 86% had the right sign. So rev-vdW-DF2 missed our pass mark (0.2 eV and 25%, with differences under 50% off and 85% right in sign). RPBE met it. Trends between faces are barely tested. No measured case had a halogen, a precursor or a large ligand, or was on Mo or a silicide.", "A random 162 steps were searched again on PET-MAD alone, about three times as hard and from another seed. In rev-vdW-DF2 its top was over 0.1 eV lower (about 14% of a typical barrier) in 24, and that much higher in 11. Only 10 of the lower ones were converged saddles that lead to the products, and those were at most 0.5 eV lower.", "As a test of the program alone, VASP made r²SCAN+rVV10 single points on the same structures for 1099 steps of smaller fragments without spin. Its barriers differed from our DFT code's by a mean 0.004 eV (0.6% of their mean size), and by at most 0.03."], "outcome": "The top is a saddle that was converged on DFT's forces, with a negative curvature along its mode. DFT relaxations from its two sides gave the structures before and after it. Those could stop at 0.05 eV/Å, so either may be a shelf and no true minimum.", "top_above_the_reactants_eV": {"rev-vdW-DF2": 0.64, "r²SCAN+rVV10": 0.62, "optB88-vdW": 0.6, "RPBE": 0.81, "range": "0.21 eV, 31% of their mean size (0.04 eV without RPBE)"}, "reaction_energy_eV": {"rev-vdW-DF2": -1.33, "r²SCAN+rVV10": -1.48, "optB88-vdW": -1.42, "RPBE": -0.98, "range": "0.50 eV, 38% of their mean size (0.15 eV without RPBE)", "signs": "agree"}, "rates": {"about": "By transition-state theory, at kT/h over the highest in free energy of the top and the two sides, with no tunnelling, diffusion or count of equivalent paths. Where two fragments meet, a constant is per site, and is to be multiplied by both coverages. The adsorbate's atoms vibrate harmonically on a rigid slab, with imaginary modes and those under 50 cm⁻¹ raised to that, which understates the entropy of what is loosely bound.", "°C": [200, 300, 400], "forward": {"rev-vdW-DF2_zero_point_change_to_the_top_eV": -0.1, "rev-vdW-DF2_prefactor_over_the_top_at_300_°C_per_s": "6.0e+12", "log10_rate_constant_per_s": {"rev-vdW-DF2": [6.9, 8.0, 8.8], "r²SCAN+rVV10": [7.1, 8.2, 8.9], "optB88-vdW": [7.3, 8.3, 9.1], "RPBE": [5.1, 6.5, 7.5], "range": [2.2, 1.8, 1.6], "range_without_RPBE": [0.4, 0.3, 0.3]}}, "backward": {"rev-vdW-DF2_zero_point_change_to_the_top_eV": -0.01, "rev-vdW-DF2_prefactor_over_the_top_at_300_°C_per_s": "2.3e+13", "log10_rate_constant_per_s": {"rev-vdW-DF2": [-7.6, -3.9, -1.3], "r²SCAN+rVV10": [-9.0, -5.0, -2.2], "optB88-vdW": [-8.2, -4.4, -1.7], "RPBE": [-5.6, -2.2, 0.1], "range": [3.4, 2.8, 2.3], "range_without_RPBE": [1.4, 1.1, 0.9]}}}, "in_rev-vdW-DF2": {"apart": {"COOH*": "O to 1 Al; C to 1 Al", "CO*": "C to 4 Al and 1 Ni; O to 2 Al", "OH*": "O to 2 Al"}, "along_the_path": {"before": {"eV_against_the_top_on_the_structures_mesh": -0.03, "parting_C2–O3_Å": 1.56, "bonded": "O to 1 Al (×2); C to 2 Al"}, "top": {"eV_against_the_top_on_the_structures_mesh": 0.0, "parting_C2–O3_Å": 1.81, "bonded": "O to 1 Al (×2); C to 2 Al"}, "after": {"eV_against_the_top_on_the_structures_mesh": -1.5, "parting_C2–O3_Å": 4.83, "bonded": "O to 2 Al; C to 4 Al and 1 Ni; O to 1 Al"}}, "at_the_top": {"bonds_to_the_slab_Å": {"O1–Al(s)": [1.99], "C2–Al(s)": [1.97, 2.4], "O3–Al(s)": [1.88]}, "own_bonds_Å": {"O1–C2": 1.25, "O3–H4": 0.98}, "bader_charge_e": -1.64, "bader_charges_e": {"O1": -1.3, "C2": 0.3, "O3": -1.21, "H4": 0.56}, "work_function_eV": {"clean": 4.22, "with_it": 4.08}, "largest_move_of_a_slab_atom_Å": 0.16, "wavenumbers_cm-1": "161i 121 161 221 295 338 383 539 588 843 1394 3616", "structure_Å": "O1 0.00 0.00 1.86; C2 0.86 -0.80 1.43; O3 0.37 -2.50 1.79; H4 1.03 -2.83 2.43; Al(s) -0.35 0.73 0.04; Al(s) 2.14 -0.84 -0.07; Al(s) 0.42 -3.19 0.04"}}, "run_times": ["a search for a fragment's poses with the learned potential PET-MAD (88 atoms): 521 s on 16 vCPUs (AMD EPYC).", "a search for a step's saddles with the learned potential PET-MAD (88 atoms): 1,189 s on 16 vCPUs (AMD EPYC).", "rev-vdW-DF2 search for a saddle and its ends in our DFT code, with the learned potential PET-MAD choosing the steps (88 atoms): 916 s on 16 vCPUs (Intel Xeon).", "rev-vdW-DF2 relaxation of a slab in our DFT code (84 atoms): 53 s on 16 vCPUs (Intel Xeon).", "rev-vdW-DF2 single point on a slab in our DFT code, with a search for lower electronic states, 3 runs (84 to 88 atoms): 25 to 516 s each on 16 vCPUs (AMD EPYC, Intel Xeon).", "r²SCAN+rVV10 single point on a slab in our DFT code, with a search for lower electronic states, 2 runs (84 to 88 atoms): 168 to 214 s each on 16 vCPUs (AMD EPYC, Intel Xeon).", "optB88-vdW single point on a slab in our DFT code, with a search for lower electronic states, 2 runs (84 to 88 atoms): 37 to 39 s each on 16 vCPUs (AMD EPYC).", "RPBE single point on a slab in our DFT code, with a search for lower electronic states, 2 runs (84 to 88 atoms): 45 to 58 s each on 16 vCPUs (Intel Xeon).", "searches for saddles and their ends with a learned potential, and not DFT (88 atoms): 20 s on one shared H100.", "rev-vdW-DF2 force constants of an adsorbate by finite differences in our DFT code (88 atoms): 835 s on 16 vCPUs (Intel Xeon)."]}